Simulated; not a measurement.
{"formula": "Au4Si", "space_group": "I-42m", "property": "band gap", "method": {"name": "HSE06, without phonons or spin–orbit coupling, but for the values that name the coupling", "program": "dft", "known_error": "In our tests HSE06 closed several narrow gaps, of up to 0.3 eV, and an optical one of 0.75 eV. A zero can also be false where the real crystal has a lower symmetry."}, "values": {"band_gap_eV": 0.0, "band_gap_with_spin_orbit_eV": 0.0}, "structure": {"cell": {"a": 5.709, "c": 5.532}, "sites": [["Au", "8i", 0.2045, 0.2045, 0.3377], ["Si", "2a", 0, 0, 0]], "relaxed_in": "r²SCAN", "starting_structure": "a calculated one from the Open Quantum Materials Database"}, "ground_state": {"method": "r²SCAN", "program": "dft", "energy_above_hull_meV_per_atom": 0, "band_gap_eV": 0.0, "band_gap_with_spin_orbit_eV": 0.0, "magnetic_order": "none"}, "notes_on_the_results": {"notes": ["When HSE06 is made self-consistent with spin–orbit coupling, there is still no gap."]}, "run_times": {"this_property": ["HSE06 single point with band energies (5 atoms, 192 k-points, bands at 5 k-points): 26 s on 16 vCPUs (Intel Xeon).", "r²SCAN+SOC single point with band energies (5 atoms, 7×7×7 k-mesh, with a search for the band edges over many further k-points): 17 s on 16 vCPUs (Intel Xeon).", "HSE06+SOC single point with band energies (5 atoms, 192 k-points, bands at 3 k-points): 5.5 min on 16 vCPUs (Intel Xeon).", "Together these used 99 vCPU-minutes."]}}